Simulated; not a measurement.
{"formula": "HfPd2Zn", "space_group": "Pmmn", "property": "Bader charges", "method": {"name": "r²SCAN, with Bader's analysis of the density", "program": "our DFT code", "known_error": "In our tests on over 100 crystals, our DFT code's and VASP's mean charges of an element differed by 0.01 e in the median, and by about 0.3 e at most, in perchlorates, where our DFT code's match a calculation with all the electrons."}, "notes": ["A Bader charge is not an oxidation state: in a salt it's usually smaller, and in an alloy it also counts how the atoms share the space.", "Our own script averages the atoms' charges, and gives any maximum of the density on a bond between two like atoms of a non-metal or metalloid to those atoms.", "Electrons between the atoms, as in an electride, count as an atom's unless the density has a maximum there.", "The values leave out spin–orbit coupling."], "caution": "The crystal's structure or ground state is in some doubt; see the notes after the results.", "structure": {"origin_choice": 2, "cell": {"a": 4.665, "b": 5.696, "c": 4.759}, "sites": [["Hf", "2a", 0.25, 0.25, 0.1708], ["Pd", "4e", 0.25, 0.5016, 0.6823], ["Zn", "2b", 0.25, 0.75, 0.2002]], "relaxed_in": "r²SCAN", "starting_structure": "a calculated one from the Open Quantum Materials Database"}, "values": {"mean_charges_e": {"Hf": 1.75, "Pd": -0.91, "Zn": 0.06}, "mean_basin_volumes_Å3": {"Hf": 12.9, "Pd": 18.5, "Zn": 13.2}}, "ground_state": {"method": "r²SCAN", "program": "our DFT code", "energy_above_hull_meV_per_atom": 0, "magnetic_order": "none"}, "notes_on_the_results": {"notes": ["The remaining notes are on the crystal's structure and ground state.", "Learned potentials relaxed some other structures of this formula and put them higher, and DFT didn't calculate them, so one may still be lower."]}, "run_times": {"this_property": ["Our DFT code, r²SCAN single point with Bader charges (8 atoms, 756 k-points): 45 s on 4 vCPUs (Intel Xeon)."]}}